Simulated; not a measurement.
{"formula": "K2LaPuO6", "space_group": "Fm-3m", "property": "relaxed structure and formation energy", "method": {"name": "r²SCAN+U (U = 1 eV on Pu)", "program": "dft", "known_error": "On 18 oxides and halides of Np and Pu in our tests, each left out of the fit of its elements' energies, it missed measured formation enthalpies by 0.04 eV per atom on average, but, partly against estimated enthalpies, it put some halides 0.05 to 0.27 too low."}, "notes": ["A learned potential took the relaxation's first steps, and DFT finished it. No distortion of lower symmetry was looked for, except any that an order of spins or orbitals brings, so the crystal may be unstable against one.", "The values with spin–orbit coupling rest on a further run, with no atom moved and the spins started along c. All the others leave it out.", "The hull is built from a list of measured and predicted phases of these elements, in the same method. Most of those were relaxed by a learned potential and then loosely by DFT, which in a few left the potential's cell as it was.", "The energies of the metals with a U, and of O₂, F₂ and Cl₂, each have a shift that is fitted to measured formation enthalpies.", "The density takes Pu's mass number as 244.", "The formation energy is relative to bcc K, double hcp La, Pu's fitted energy and O₂'s fitted energy.", "Our list of phases has no other structure of this formula, so none was compared.", "The moments on plutonium are the spins alone, without the orbital moment, which opposes the spin and is usually as large or larger. The real moments on plutonium, and their order, may be quite different, or they may vanish.", "Plutonium has no stable isotope, so this crystal is radioactive.", "Its gap is called direct or indirect in the zone of the magnetic cell, which is twice as large as the crystal's primitive cell and folds its bands.", "The formation energy isn't corrected for spin–orbit coupling.", "In our tests on NpO₂ and PuO₂, the gap in r²SCAN+U was 0.9 to 1.4 eV too narrow (against the measured gaps in McCleskey et al., J. Appl. Phys. 113, 013515, 2013).", "With spin–orbit coupling a gap in r²SCAN+U is usually too narrow, so it needn't be nearer the real one than the gap without.", "r²SCAN+U can choose the wrong magnetic order, or give one to a crystal that really has none."], "caution": "Some of these results are doubtful; see the notes after them.", "structure": {"cell": {"a": 8.746}, "sites": [["K", "8c", 0.25, 0.25, 0.25], ["La", "4a", 0, 0, 0], ["Pu", "4b", 0.5, 0.5, 0.5], ["O", "24e", 0.2712, 0, 0]], "relaxed_in": "r²SCAN+U (U = 1 eV on Pu)", "before_relaxation": {"source": "a calculated one from the Alexandria database", "space_group": "Fm-3m", "cell": {"a": 8.817}, "sites": [["K", "8c", 0.25, 0.25, 0.25], ["La", "4a", 0, 0, 0], ["Pu", "4b", 0.5, 0.5, 0.5], ["O", "24e", 0.2707, 0, 0]]}}, "values": {"formation_energy_eV_per_atom": -2.678, "energy_above_hull_meV_per_atom": 13, "band_gap_eV": 2.28, "gap_is_direct": true, "least_direct_gap_eV": 2.28, "density_g_per_cm3": 5.53, "volume_Å3_per_atom": 16.73, "magnetic_order": "antiferromagnetic", "kind_of_order_is_decided_in_this_method": true, "net_moment_μB_per_formula_unit": 0.0, "band_gap_with_spin_orbit_eV": 1.76, "dimensions_of_bonding": 3, "is_polar": false, "nearest_neighbours_Å": {"Pu–O": 2.0, "La–O": 2.37, "K–O": 3.1}, "neighbours": {"K": "12 O at 3.10 Å [KO₁₂ cuboctahedron]", "La": "6 O at 2.37 Å [LaO₆ octahedron]", "Pu": "6 O at 2.00 Å [PuO₆ octahedron]", "O": "1 Pu at 2.00 Å, 1 La at 2.37 Å and 4 K at 3.10 Å"}, "shortest_distances_of_other_pairs_Å": {"K–La": 3.79, "K–Pu": 3.79}, "lowest_mixture_of_other_formulas": [{"formula": "K2PuO4", "space_group": "I4/mmm", "share_of_atoms": 0.7, "formation_energy_eV_per_atom": -2.456, "structure_is_from": "the Materials Project"}, {"formula": "La2O2(O2)", "space_group": "C2/m", "share_of_atoms": 0.3, "formation_energy_eV_per_atom": -3.24, "structure_is_by_analogy": true}], "energy_above_that_mixture_meV_per_atom": 13}, "notes_on_the_results": {"notes": ["Through its 6 O, La shares corners with 6 Pu. Through its 6 O, Pu shares corners with 6 La. That count leaves out K.", "Occupations of the f shells' natural orbitals, out of 1 for each spin, with U = 1 eV on Pu: Pu, majority 0.99, 0.52 × 3, 0.22 × 3 and minority 0.36 × 3, 0.20 × 3, 0.00. These 5f orbitals are found without spin–orbit coupling, which would mix them, so the real states are combinations of them.", "The electrons with a U may settle in several states, and this is the lowest that a search found in this cell."]}, "run_times": {"relaxation_and_ground_state": ["The learned potential PET-OMat, first guess at the structure, which DFT may not use (10 atoms): 10 s on 4 vCPUs (Intel Xeon).", "r²SCAN+U single point, 10 runs: from 4 s (10 atoms, 4×4×4 k-mesh, light settings) to 23 s (20 atoms, 32 k-points, spin-polarised, light settings) on 4 vCPUs, summing to 2.2 min.", "r²SCAN+U single point (20 atoms, 108 k-points, spin-polarised): 8 s on 16 vCPUs (AMD EPYC).", "r²SCAN+U search for the lowest filling of the orbitals, 2 runs (16 k-points, spin-polarised, light settings): 9 s (20 atoms) and 38 s (10 atoms) on 4 vCPUs (AMD EPYC).", "r²SCAN+U relaxation (10 atoms, 4×4×4 k-mesh, spin-polarised, 4 steps): 24 s on 4 vCPUs (AMD EPYC).", "r²SCAN+U single point with band energies, 2 runs (20 atoms, 108 k-points, spin-polarised): 21 s (bands at 19 k-points) and 23 s (bands at 39 k-points) on 16 vCPUs (Intel Xeon).", "r²SCAN+U single point with band energies (20 atoms, 25 k-points, bands at 8 k-points, spin-polarised): 31 s on 4 vCPUs (Intel Xeon).", "r²SCAN+U+SOC single point with band energies, 2 runs (20 atoms, 25 k-points): 1.9 min (bands at 8 k-points) and 5.3 min (with a search for the band edges over many further k-points) on 16 vCPUs.", "Together these used 2.4 vCPU-hours."]}}